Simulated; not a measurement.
{"formula": "Li6MnV3(PO4)6", "space_group": "P1", "property": "orbital make-up of the electronic states", "method": {"name": "r²SCAN+U (U = 1.7 eV on Mn and 1 eV on V), with Löwdin's projections of the states", "program": "our DFT code", "known_error": "In our tests on eleven compounds of Cr to Ni, VASP's U, which acts on other orbitals than our DFT code's, gave the d states 1 to 9 points more of the valence edge, in one made the lowest empty state another band's, and moved the d states' centre up by up to 0.4 eV and the anion's p down by up to 0.6 in the five where those were compared, while another choice of orbitals often changes a share by 10 to 60% of itself."}, "notes": ["Our DFT code projects the states on free atoms' orbitals, made orthogonal by Löwdin's method, and our own script averages over energy, so counts and shares are approximate.", "A shell's centre is the mean energy of the middle 80% of its filled states, over all its element's atoms, and its marks are the means around their 10% and 90% points. Its count includes its share of the bonds, so a formally empty shell has one too.", "What a shell has below the lowest energy that is counted, as in the 2s bands of N, O and F, is left out, so its count can be short.", "Energies are from the valence-band top, and states are counted down to −12 eV. A shell may have gaps between its marks, so its centre is a mean and needn't be a level. Weight in a distant band can pull a mark far out, and the centre too.", "The U lowers the filled states of the shell that it acts on and raises the empty ones, so these figures depend on its size.", "The shares of the highest filled and the lowest empty state are means over any states that are degenerate with them. Those within 0.3 eV can differ, since a flatter band nearby can outweigh that state.", "The rest of the states lies in shells that aren't named, such as most elements' outer s, or in no orbital, as between the atoms. Most metals' empty p shells aren't projected on, so their neighbours' counts and shares take in part of that weight.", "The remaining notes are on the crystal's structure and ground state.", "In our tests on oxides, the gap in r²SCAN with a U missed measured ones by 0.5 eV on average, and was about as often too wide as too narrow.", "r²SCAN+U can choose the wrong magnetic order, or give one to a crystal that really has none.", "With a U, an order of the d orbitals can distort a crystal far more than it really does."], "caution": "The crystal's structure or ground state is in some doubt; see the notes after the results.", "structure": {"cell": {"a": 8.383, "b": 8.39, "c": 8.865, "alpha": 62.06, "beta": 62.31, "gamma": 60.06}, "sites": [["Li", "1a", 0, 0, 0], ["Li", "1a", 0.0602, 0.8126, 0.7058], ["Li", "1a", 0.2527, 0.4057, 0.9983], ["Li", "1a", 0.4091, 0.0747, 0.7031], ["Li", "1a", 0.5973, 0.6519, 0.9972], ["Li", "1a", 0.6733, 0.4613, 0.7039], ["Mn", "1a", 0.9806, 0.3826, 0.9076], ["V", "1a", 0.1869, 0.5864, 0.2896], ["V", "1a", 0.4778, 0.882, 0.4108], ["V", "1a", 0.6825, 0.0856, 0.7985], ["P", "1a", 0.0869, 0.1856, 0.6027], ["P", "1a", 0.3, 0.9796, 0.102], ["P", "1a", 0.3735, 0.4904, 0.6032], ["P", "1a", 0.578, 0.2711, 0.1029], ["P", "1a", 0.7843, 0.7749, 0.6007], ["P", "1a", 0.868, 0.7033, 0.1026], ["O", "1a", 0.0724, 0.603, 0.1218], ["O", "1a", 0.1286, 0.1695, 0.7638], ["O", "1a", 0.1407, 0.3439, 0.4396], ["O", "1a", 0.1769, 0.1921, 0.0664], ["O", "1a", 0.1881, 0.5319, 0.7624], ["O", "1a", 0.1986, 0.8569, 0.1249], ["O", "1a", 0.2098, 0.9836, 0.573], ["O", "1a", 0.3248, 0.5463, 0.4377], ["O", "1a", 0.359, 0.9005, 0.2726], ["O", "1a", 0.4548, 0.4763, 0.1195], ["O", "1a", 0.4852, 0.6102, 0.572], ["O", "1a", 0.4899, 0.9435, 0.9434], ["O", "1a", 0.4966, 0.1283, 0.271], ["O", "1a", 0.4981, 0.2725, 0.6558], ["O", "1a", 0.5442, 0.2746, 0.9409], ["O", "1a", 0.5818, 0.8837, 0.5679], ["O", "1a", 0.7226, 0.7565, 0.2719], ["O", "1a", 0.7677, 0.5905, 0.7605], ["O", "1a", 0.7904, 0.2222, 0.0653], ["O", "1a", 0.818, 0.9036, 0.6545], ["O", "1a", 0.8194, 0.5793, 0.0616], ["O", "1a", 0.8709, 0.2231, 0.6533], ["O", "1a", 0.8722, 0.8944, 0.9418], ["O", "1a", 0.9412, 0.7297, 0.4364]], "relaxed_in": "r²SCAN+U (U = 1.7 eV on Mn and 1 eV on V)", "starting_structure": "a calculated one from the Alexandria database"}, "values": {"filled_shells": {"Mn 3d": {"electrons_per_atom": 5.2, "centre_eV": -2.42, "lower_mark_eV": -5.4, "upper_mark_eV": -0.5}, "V 3d": {"electrons_per_atom": 3.0, "centre_eV": -3.04, "lower_mark_eV": -7.6, "upper_mark_eV": -0.1}, "P 3p": {"electrons_per_atom": 1.0, "centre_eV": -6.72, "lower_mark_eV": -7.7, "upper_mark_eV": -4.0}, "O 2p": {"electrons_per_atom": 5.1, "centre_eV": -4.48, "lower_mark_eV": -7.8, "upper_mark_eV": -2.2}}, "shares_within_0.3_eV_of_the_valence_band_top_percent": {"V 3d": 72, "O 2p": 23, "P 3p": 1, "Mn 3d": 1, "the rest": 2}, "shares_within_0.3_eV_of_the_conduction_band_bottom_percent": {"V 3d": 74, "O 2p": 21, "Mn 3d": 1, "P 3p": 1, "the rest": 3}, "shares_of_the_highest_filled_state_percent": {"V 3d": 72, "O 2p": 24, "P 3p": 1, "Mn 3d": 1, "the rest": 2}, "shares_of_the_lowest_empty_state_percent": {"V 3d": 75, "O 2p": 21, "P 3p": 1, "the rest": 3}, "other_spins_edge_below_the_valence_band_top_eV": 1.76, "other_spins_edge_above_the_conduction_band_bottom_eV": 0.99, "top_and_bottom_have_opposite_spins": false}, "ground_state": {"method": "r²SCAN+U", "program": "our DFT code", "energy_above_hull_meV_per_atom": 21, "magnetic_order": "ferromagnetic", "kind_of_order_is_decided_in_this_method": false}, "notes_on_the_results": {"notes": ["The remaining notes are on the crystal's structure and ground state.", "The crystal's relaxation began in space group R3 with 40 atoms in the primitive cell, and didn't keep that symmetry.", "The magnetic order is undecided, since the lowest states are too close to rank with confidence.", "The electrons with a U may settle in several states, and this is the lowest that a search found in this cell."]}, "run_times": {"this_property": ["Our DFT code, r²SCAN+U single point with density of states (40 atoms, 100 k-points, 8×8×8 k-mesh for the density of states, spin-polarised): 17 min on 16 vCPUs (Intel Xeon)."]}}